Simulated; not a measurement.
{"formula": "SrZnAl3", "space_group": "Cmcm", "property": "relaxed structure and formation energy", "method": {"name": "r²SCAN", "program": "dft", "known_error": "On alloys and other crystals with few anions or none in our tests, it missed measured formation enthalpies by 0.05 eV per atom and volumes by 1.5% on average. Its competing phases and elements may have used any of our builds. Put on one zero, their energies agreed within 0.13 meV per atom in nine of ten, but about one magnetic run in fifty ended in another state."}, "notes": ["A learned potential took the relaxation's first steps, and DFT finished it. No distortion of lower symmetry was looked for, except any that an order of spins or orbitals brings, so the crystal may be unstable against one.", "The hull is built from a list of measured and predicted phases of these elements, in the same method. Most of those were relaxed by a learned potential and then loosely by DFT, which in a few left the potential's cell as it was.", "The states at the Fermi level are averaged over about 0.1 eV.", "A label such as Al1 counts that element's sites, in the structure's order.", "The formation energy is relative to fcc Sr (ferromagnetic in r²SCAN, unlike the real metal; the moments lower that metal by about 8 meV per Sr atom), hcp Zn and fcc Al."], "values": {"formation_energy_eV_per_atom": -0.316, "energy_above_hull_meV_per_atom": 0, "cohesive_energy_eV_per_atom": 3.12, "band_gap_eV": 0.0, "states_at_fermi_level_per_eV_per_atom": 0.26, "unenhanced_sommerfeld_coefficient_mJ_per_K2_per_mol_of_atoms": 0.61, "density_g_per_cm3": 3.69, "volume_Å3_per_atom": 21.06, "magnetic_order": "none", "dimensions_of_bonding": 3, "is_polar": false, "nearest_neighbours_Å": {"Zn–Al": 2.57, "Sr–Al": 3.28}, "neighbours": {"Sr": "12 Al at 3.28 to 3.58 Å and 4 Zn (2 at 3.29 and 2 at 3.30 Å)", "Zn": "5 Al (1 at 2.57 and 4 at 2.63 Å) and 4 Sr (2 at 3.29 and 2 at 3.30 Å)", "Al1": "1 Zn at 2.57 Å, 4 Al at 2.69 Å and 4 Sr (2 at 3.28 and 2 at 3.30 Å)", "Al2": "2 Zn at 2.63 Å, 6 Al at 2.69 to 3.14 Å and 4 Sr (2 at 3.57 and 2 at 3.58 Å) [distorted cuboctahedron]"}, "lowest_mixture_of_other_formulas": [{"formula": "SrAl4", "space_group": "I4/mmm", "share_of_atoms": 0.5, "formation_energy_eV_per_atom": -0.26, "structure_is_from": "the Materials Project"}, {"formula": "SrZn2Al2", "space_group": "I4/mmm", "share_of_atoms": 0.5, "formation_energy_eV_per_atom": -0.329, "structure_is_by_analogy": true}], "energy_above_that_mixture_meV_per_atom": -21}, "structure": {"cell": {"a": 6.07, "b": 11.454, "c": 6.06}, "sites": [["Sr", "4c", 0, 0.2481, 0.25], ["Zn", "4c", 0, 0.6381, 0.25], ["Al", "4c", 0, 0.8622, 0.25], ["Al", "8e", 0.2589, 0, 0]], "relaxed_in": "r²SCAN", "before_relaxation": {"source": "a calculated one from the Open Quantum Materials Database", "space_group": "Cmcm", "cell": {"a": 6.072, "b": 11.53, "c": 6.055}, "sites": [["Sr", "4c", 0, 0.2485, 0.25], ["Zn", "4c", 0, 0.6386, 0.25], ["Al", "4c", 0, 0.8617, 0.25], ["Al", "8e", 0.2572, 0, 0]]}}, "notes_on_the_results": {"notes": ["Another structure of this formula, one built by analogy with a form of SrZnIn₃, in space group I4mm, is level with the crystal, and has nearly the same volume.", "No moments survive from a start with parallel spins.", "Its electrons could fill whole bands, but these overlap the next by at least 1.75 eV."]}, "run_times": {"relaxation_and_ground_state": ["The learned potential PET-MAD, first guess at the structure, which DFT may not use (10 atoms): 13 s on 4 vCPUs (AMD EPYC).", "r²SCAN single point, 4 runs (10 atoms): from 6 s (144 k-points, light settings) to 15 s (448 k-points) on 4 vCPUs (AMD EPYC), summing to 42 s.", "r²SCAN relaxation, 2 runs (10 atoms): 8 s (200 k-points, 5 steps) and 9 s (448 k-points, 4 steps) on 16 vCPUs (AMD EPYC).", "r²SCAN single point with band energies (10 atoms, 240 k-points, bands at 186 k-points): 9 s on 16 vCPUs (AMD EPYC).", "Together these used 11 vCPU-minutes."]}}